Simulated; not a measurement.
{"formula": "VFe2Zn", "space_group": "P4/mmm", "property": "altermagnetism and spin splitting", "method": {"name": "r²SCAN", "program": "dft", "known_error": "Its classing of a given order agreed with a second analysis for all 137 antiferromagnets in our tests, so it is as sure as the calculated order and structure."}, "notes": ["In the calculated order, spins are opposed in all of the Fe–V pairs at 2.51 Å and in none of the Fe–Fe pairs at 2.62 Å. The real crystal's pattern can be another.", "The remaining notes are on the crystal's structure and ground state.", "r²SCAN puts the magnetic metals Cr, Fe and Co too low in energy beside many of their compounds, so one that has been made can seem unstable, most of all where that element is among its competing phases.", "r²SCAN can give a metal moments that are too large, or that the real one lacks, and can choose the wrong order."], "values": {"is_altermagnet": false, "largest_spin_moment_within_a_sphere_μB": 2.41}, "structure": {"cell": {"a": 3.028, "c": 5.442}, "sites": [["V", "1a", 0, 0, 0], ["Fe", "2h", 0.5, 0.5, 0.2408], ["Zn", "1b", 0, 0, 0.5]], "relaxed_in": "r²SCAN", "starting_structure": "a calculated one from the Alexandria database"}, "ground_state": {"method": "r²SCAN", "program": "dft", "energy_above_hull_meV_per_atom": 121, "magnetic_order": "antiferromagnetic"}, "notes_on_the_results": {"notes": ["It isn't an altermagnet, since a translation takes one spin's atoms to the other's, which makes the two spins' bands the same at every k-point. None of the orders that were searched is one."]}}